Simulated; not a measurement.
{"material": "Fm-3m Ag(100) on P6/mmm LaZn₅(10-10)", "family": "joints between two conductors", "design": {"substrate": "LaZn5", "film": "Ag", "fit": 1}, "method": "One abrupt interface between two stoichiometric slabs in vacuum, at 0 K, with the film strained to the substrate. Indices are on the axes of each space group's standard setting. Each crystal was relaxed beforehand in r²SCAN+rVV10 in VASP. The learned potential PET-MAD ranked its faces and endings, and with D3 chose the arrangement, and but for magnetic metals and some other magnets set the film's thinning and inner displacements and each slab's far face, which DFT holds as they are. r²SCAN+rVV10 in our DFT code (PAW, 480 eV, dipole correction) relaxed up to 6 Å on each side of the interface, and the same atoms of each slab alone, for up to three pairs of endings. The values are those of the pair with the highest work of separation less the cost of its two cuts, which is the potential's less what the bare slabs gain in DFT.", "check_against_measurements": {"summary": "The works were compared with published values for 30 pairs. The 6 pairs of solid elements, whose values rest on estimated surface energies, were 0.27 J/m² off (root mean square), but the 24 of a metal on a carbide, nitride or boride, mostly measured as liquid drops and then raised by 28% (the median by which the solid metals' calculated surface energies exceed their liquids' measured surface tensions), were 1.3 J/m² too high on average, and their differences hardly beat predicting none (1.15 against 1.26 J/m²). The work functions of 41 faces, nearly all of elements, were 0.31 eV off, and 0.11 eV too low on average. Works between other compounds, and the distance, are unchecked. About a fifth of the library was added after this comparison: most of its magnets, ordered alloys and semimetals, every crystal of over 24 atoms, and those with Pr, Nd or a noble gas.", "properties": {"work of separation": {"bar": "missed, with an error in a change of 1.18 J/m², against a bar of 0.45 and 1.44 for predicting no change", "least_change_taken_as_resolved": "1.45 J/m²"}, "contact potential": {"bar": "missed, with an error in a change of 0.41 eV, against a bar of 0.30 and 0.82 for predicting no change", "least_change_taken_as_resolved": "0.45 eV"}}}, "warnings": ["Nothing tests how far the two crystals would react in time, or whether this interface could be grown. Other faces, endings or oxygen contents can give very different values."], "substrate": {"formula": "LaZn5", "space_group": "P6/mmm", "lattice_lengths_A": [5.41, 5.41, 4.183], "face": "(10-10)", "cells_in_the_ending": 1, "outer_planes_before_relaxing": "Zn, Zn₂ at 0.8 Å, Zn at 1.6 Å", "on_the_relaxed_bare_face": "each element's outermost atom lies at a depth of 0.0 Å for Zn and 3.0 Å for La", "bare_work_function_eV": 4.18}, "film": {"formula": "Ag", "space_group": "Fm-3m", "lattice_lengths_A": [4.083, 4.083, 4.083], "face": "(100)", "cells_in_the_ending": 1, "outer_planes_before_relaxing": "Ag, Ag at 2.0 Å", "note": "The lattice lengths are the unstrained crystal's, and the bare levels the strained film's.", "bare_work_function_eV": 4.36}, "fit": "8 cells of Ag(100) on 3 of LaZn₅(10-10), with [001] along [0001], in 67.9 Å² and 102 atoms; the film is strained by +2.5% and −0.6% in the plane and −1.1% along its normal", "values": {"work_of_separation_J_per_m2": 2.08, "shortest_distance_across_A": 2.45, "contact_potential_eV": 0.18}, "standard_errors": {}, "definitions": {"work_of_separation_J_per_m2": "The energy to part the interface into two relaxed slabs, with the film still strained.", "shortest_distance_across_A": "The shortest distance between an atom of the substrate and one of the film.", "contact_potential_eV": "The film's work function less the substrate's, on the bare faces that join."}, "search": ["the learned potential PET-MAD, with D3's dispersion, relaxed 30 placings of 3 pairs of endings, and has a work of separation of 2.27 J/m² for this one", "LaZn₅ ends, before relaxing and in one cell of its face, in Zn, Zn₂ at 0.8 Å, Zn at 1.6 Å"], "other_endings": ["in the same DFT with LaZn₅ ending in Zn, LaZn at 1.6 Å, which ranks 0.17 J/m² behind: contact potential +0.28 eV and work of separation 2.09 J/m², with a bare work function of 4.08 eV for LaZn₅ and Ag–Zn nearest across (its joined cell's furthest atom, of Zn, moved 0.80 Å)", "in the same DFT with LaZn₅ ending in LaZn, Zn at 1.6 Å, Zn₂ at 2.3 Å, which ranks 0.25 J/m² behind: contact potential +1.24 eV and work of separation 1.88 J/m², with a bare work function of 3.12 eV for LaZn₅ and Ag–Zn nearest across (its joined cell's furthest atom, of Ag, moved 0.46 Å)"], "bonding": "shortest distance across 2.45 Å (Ag–Zn, the film's atom first); contacts within 1.17 times their covalent radii and 0.7 Å of both atoms' shortest: Ag–Zn 41.2 per nm² at 2.45–3.09 Å", "structure": {"cell_A": [[4.183, 0.0, 0.0], [0.0, 16.229, 0.0], [0.0, 0.0, 38.4]], "symbols": "La Zn Zn Zn Zn Zn La Zn Zn Zn Zn Zn La Zn Zn Zn Zn Zn La Zn Zn Zn Zn Zn La Zn Zn Zn Zn Zn La Zn Zn Zn Zn Zn La Zn Zn Zn Zn Zn La Zn Zn Zn Zn Zn La Zn Zn Zn Zn Zn Ag Ag Ag Ag Ag Ag Ag Ag Ag Ag Ag Ag Ag Ag Ag Ag Ag Ag Ag Ag Ag Ag Ag Ag Ag Ag Ag Ag Ag Ag Ag Ag Ag Ag Ag Ag Ag Ag Ag Ag Ag Ag Ag Ag Ag Ag Ag Ag", "substrate_atoms": 54, "positions_from_the_learned_potential_A": [[4.18, 2.71, 7.23], [2.09, 5.41, 7.32], [4.18, 0.0, 8.77], [2.09, 1.39, 9.55], [2.09, 4.02, 9.54], [4.18, 2.7, 10.33], [0.0, 5.41, 11.86], [2.09, 2.7, 11.87], [0.0, 2.7, 13.39], [2.09, 4.06, 14.17], [2.09, 1.35, 14.17], [0.0, 5.47, 14.93], [0.0, 2.7, 16.36], [2.09, 5.33, 16.38], [0.0, 0.14, 17.96], [2.09, 1.41, 18.69], [2.09, 4.01, 18.71], [0.0, 2.7, 19.44], [4.18, 8.12, 7.23], [2.09, 10.82, 7.32], [4.18, 5.41, 8.77], [2.09, 6.8, 9.55], [2.09, 9.43, 9.54], [4.18, 8.11, 10.33], [0.0, 10.82, 11.86], [2.09, 8.11, 11.87], [0.0, 8.11, 13.39], [2.09, 9.47, 14.17], [2.09, 6.76, 14.17], [4.18, 10.82, 14.98], [0.0, 8.22, 16.57], [2.09, 10.82, 16.81], [0.0, 5.28, 17.95], [2.09, 6.7, 18.41], [2.08, 9.16, 18.96], [0.0, 7.15, 19.57], [4.18, 13.52, 7.23], [2.09, 0.0, 7.32], [4.18, 10.82, 8.77], [2.09, 12.21, 9.55], [2.09, 14.84, 9.54], [4.18, 13.52, 10.33], [0.0, 0.0, 11.86], [2.09, 13.52, 11.87], [0.0, 13.52, 13.39], [2.09, 14.88, 14.17], [2.09, 12.17, 14.17], [0.0, 16.16, 14.92], [0.0, 13.42, 16.57], [2.09, 0.09, 16.38], [4.17, 10.82, 18.83], [2.08, 12.49, 18.97], [2.1, 14.94, 18.41], [0.01, 14.48, 19.57], [0.0, 6.75, 31.17], [2.1, 6.75, 29.19], [0.01, 6.75, 27.16], [2.1, 6.74, 25.13], [0.0, 6.8, 23.09], [2.1, 6.86, 21.15], [0.0, 10.81, 31.17], [2.1, 10.81, 29.19], [0.01, 10.81, 27.16], [2.1, 10.81, 25.21], [0.0, 10.81, 23.28], [2.09, 10.81, 21.09], [2.1, 8.78, 31.17], [0.0, 8.78, 29.19], [2.1, 8.78, 27.16], [0.01, 8.75, 25.18], [2.09, 8.82, 23.18], [0.0, 9.05, 21.14], [0.0, 14.87, 31.17], [2.1, 14.87, 29.19], [0.01, 14.87, 27.16], [2.1, 14.88, 25.13], [0.01, 14.82, 23.09], [2.1, 14.77, 21.15], [2.1, 12.84, 31.17], [0.0, 12.84, 29.19], [2.1, 12.84, 27.16], [0.01, 12.87, 25.18], [2.1, 12.8, 23.18], [4.18, 12.58, 21.14], [0.0, 2.7, 31.17], [2.1, 2.69, 29.19], [0.01, 2.7, 27.16], [2.1, 2.7, 25.11], [0.01, 2.7, 23.07], [2.1, 2.69, 21.14], [2.1, 0.67, 31.17], [0.0, 0.67, 29.19], [2.1, 0.67, 27.16], [0.01, 0.67, 25.12], [2.1, 0.65, 23.1], [0.01, 0.58, 21.03], [2.1, 4.72, 31.17], [0.0, 4.72, 29.19], [2.1, 4.72, 27.16], [0.01, 4.72, 25.12], [2.1, 4.75, 23.1], [0.01, 4.82, 21.01]], "relaxed_positions_A": [[4.18, 2.71, 7.23], [2.09, 5.41, 7.32], [4.18, 0.0, 8.77], [2.09, 1.39, 9.55], [2.09, 4.02, 9.54], [4.18, 2.7, 10.33], [0.0, 5.41, 11.86], [2.09, 2.7, 11.87], [0.0, 2.7, 13.39], [2.09, 4.06, 14.17], [2.09, 1.35, 14.17], [0.0, 5.48, 14.94], [0.0, 2.7, 16.37], [2.09, 5.33, 16.4], [0.0, 0.14, 18.05], [2.09, 1.4, 18.78], [2.09, 4.02, 18.79], [0.0, 2.7, 19.47], [4.18, 8.12, 7.23], [2.09, 10.82, 7.32], [4.18, 5.41, 8.77], [2.09, 6.8, 9.55], [2.09, 9.43, 9.54], [4.18, 8.11, 10.33], [0.0, 10.82, 11.86], [2.09, 8.11, 11.87], [0.0, 8.11, 13.39], [2.09, 9.47, 14.17], [2.09, 6.76, 14.17], [4.18, 10.82, 14.96], [0.0, 8.23, 16.58], [2.09, 10.82, 16.82], [0.0, 5.26, 18.04], [2.09, 6.69, 18.46], [2.09, 9.18, 19.0], [0.0, 7.18, 19.63], [4.18, 13.52, 7.23], [2.09, 0.0, 7.32], [4.18, 10.82, 8.77], [2.09, 12.21, 9.55], [2.09, 14.84, 9.54], [4.18, 13.52, 10.33], [0.0, 0.0, 11.86], [2.09, 13.52, 11.87], [0.0, 13.52, 13.39], [2.09, 14.88, 14.17], [2.09, 12.17, 14.17], [0.0, 16.16, 14.94], [0.0, 13.42, 16.58], [2.09, 0.07, 16.4], [4.18, 10.82, 18.88], [2.09, 12.47, 19.0], [2.09, 14.95, 18.47], [0.0, 14.44, 19.63], [-0.0, 6.76, 31.25], [2.09, 6.75, 29.27], [0.0, 6.76, 27.25], [2.1, 6.74, 25.2], [0.0, 6.8, 23.16], [2.09, 6.85, 21.22], [-0.0, 10.81, 31.25], [2.09, 10.81, 29.27], [0.0, 10.81, 27.25], [2.1, 10.81, 25.28], [0.0, 10.81, 23.35], [2.1, 10.82, 21.16], [2.09, 8.78, 31.25], [0.0, 8.78, 29.27], [2.1, 8.78, 27.25], [0.0, 8.75, 25.24], [2.1, 8.82, 23.24], [0.0, 9.05, 21.2], [-0.0, 14.87, 31.25], [2.09, 14.87, 29.27], [0.0, 14.87, 27.25], [2.1, 14.89, 25.21], [0.0, 14.83, 23.16], [2.09, 14.78, 21.22], [2.09, 12.84, 31.25], [0.0, 12.84, 29.27], [2.1, 12.84, 27.25], [0.0, 12.87, 25.24], [2.1, 12.81, 23.24], [4.19, 12.58, 21.22], [-0.0, 2.7, 31.25], [2.09, 2.7, 29.27], [0.0, 2.7, 27.25], [2.1, 2.7, 25.18], [0.0, 2.7, 23.12], [2.09, 2.7, 21.21], [2.09, 0.67, 31.25], [0.0, 0.67, 29.27], [2.1, 0.67, 27.25], [0.0, 0.67, 25.18], [2.1, 0.65, 23.16], [0.0, 0.57, 21.06], [2.09, 4.73, 31.25], [0.0, 4.73, 29.27], [2.1, 4.73, 27.25], [0.0, 4.72, 25.18], [2.1, 4.75, 23.16], [0.0, 4.82, 21.06]], "largest_force_eV_per_A": 0.029}, "run_times": ["structure search with the learned potential PET-MAD and D3 (102 atoms): 193 s on 16 vCPUs (AMD EPYC).", "r²SCAN+rVV10 relaxation of a slab in our DFT code, 7 runs (48 to 102 atoms): 55 to 273 s each on 16 vCPUs (AMD EPYC, Intel Xeon).", "r²SCAN+rVV10 single point of a slab in our DFT code, 7 runs (48 to 102 atoms): 24 to 210 s each on 16 vCPUs (AMD EPYC, Intel Xeon)."]}